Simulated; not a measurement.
{"formula": "Ba2Pt3Zn", "space_group": "Pmm2", "property": "optical response and colour of a metal", "method": {"name": "r²SCAN", "program": "dft", "known_error": "In our tests on 21 metals, its reflectance near 633 nm missed the measured one by 4 percentage points in the median, but by 19 to 28 in copper, TiN and AuAl₂, and in an earlier test by 38 in VN."}, "notes": ["The spectrum is that of independent particles, without local fields or spin–orbit coupling. The free electrons' damping isn't calculated, but taken as 0.1 eV. The transitions between bands are smeared by 0.1 eV, and their lifetimes, which would smooth peaks and dips, are left out.", "A reflectance is a flat surface's at normal incidence, and the colour is that of its mirror reflection in daylight. They and ε are means over polarisations. The film is free-standing and has that mean ε, and the sunlight is AM1.5G. The sphere is far smaller than the wavelength, and a value for a range is a mean over photon energy.", "The lowest plasmon is taken as the first energy at which ε₁ rises through zero with an ε₂ under 2, or under 5 if that zero is sharp. The strongest peak of energy loss can lie far higher."], "structure": {"cell": {"a": 4.427, "b": 4.576, "c": 7.714}, "sites": [["Ba", "1a", 0, 0, 0], ["Ba", "1c", 0.5, 0, 0.4737], ["Pt", "1b", 0, 0.5, 0.3234], ["Pt", "1b", 0, 0.5, 0.6606], ["Pt", "1d", 0.5, 0.5, 0.1448], ["Zn", "1d", 0.5, 0.5, 0.821]], "relaxed_in": "r²SCAN", "starting_structure": "a calculated one from the Alexandria database"}, "values": {"unscreened_plasma_energy_of_free_electrons_eV": 3.31, "least_unscreened_plasma_energy_over_polarisations_eV": 2.59, "polarisation_of_plasmon_and_onset": "along c", "lowest_plasmon_eV": 6.95, "interband_onset_eV": null, "reflectance_percent": {"450 nm": 45, "550 nm": 43, "633 nm": 43, "650 nm": 42}, "permittivity_at_633_nm": {"ε1": 7.4, "ε2": 14}, "interband_ε2": {"0.5 eV": 15, "0.75 eV": 17, "1 eV": 8.6, "1.25 eV": 11, "1.5 eV": 12, "2 eV": 14, "3 eV": 12, "5 eV": 5.9}, "colour_CIELAB": {"L*": 72, "a*": 0, "b*": -2, "C*": 2}, "sunlight_absorbed_by_an_opaque_piece_percent": 57, "daylight_through_a_10_nm_film_percent": 31, "width_of_hyperbolic_range_eV": 0.0, "absorption_of_a_small_sphere_in_water_um2_per_um3": {"400 to 700 nm": 13, "700 to 1350 nm": 5.7}, "mean_interband_ε2_from_800_to_2500_nm": 13}, "ground_state": {"method": "r²SCAN", "program": "dft", "energy_above_hull_meV_per_atom": 80, "magnetic_order": "none"}, "notes_on_the_results": {"notes": ["The free electrons' plasma energy is 3.31 eV (3.2 along a, 2.6 along b and 4.0 along c). The plasmon is given for light polarised along c, where the crystal conducts best. That polarisation's ε₁ first rises through zero at 1.08 eV, but with an ε₂ of 14 that is too damped to count as a plasmon. The lowest zero that is sharp, or has little loss, is the plasmon at 6.95 eV. By axis, the lowest plasmons are: 6.84 eV (a zero at 0.94 eV is too damped) along a, none under 8 eV (a zero at 0.82 eV is too damped) along b and 6.95 eV (a zero at 1.08 eV is too damped) along c.", "Up to 8 eV, the mean ε₂ of the transitions between bands has local peaks of 22 at 0.6 eV, 14 at 2.5 eV and 3.2 at 7.2 eV. For light polarised along c, the ε₂ of the transitions between bands is already over 1 at 0.3 eV, the lowest energy that is looked at, so no onset is given. A clear window, in which it stays under 1 just above the plasmon, is looked for only where the plasmon lies under 5 eV.", "At 633 nm, by axis, ε is 5.5 + 19i along a, 10 + 5.4i along b and 6.7 + 19i along c. Depending on the polarisation, it reflects 49% along a, 31% along b and 48% along c, a contrast of 18 points.", "Between 0.5 and 5 eV, a small sphere of it in water absorbs with its most prominent peak at 0.98 eV, where its cross-section for each volume is 6.8 μm² per μm³ and ε is −5.6 + 15i for the polarisation that absorbs most. By 5 eV that cross-section has risen further, to 91. The sphere's plasmon needs ε₁ near −3.5 and a small ε₂.", "From 2.54 eV to 4.98 eV, ε₁ is negative for one polarisation and positive for another, and that is the widest of several such stretches. But to count as hyperbolic it has to be larger in size than ε₂ in both, and no such range is 0.05 eV wide. Within that stretch it comes nearest at 3.84 eV, where ε is −3.4 + 9.4i along a, 4.0 + 9.9i along b and −4.4 + 11i along c."]}, "run_times": {"this_property": ["r²SCAN single point with independent-particle optics (6 atoms, 392 k-points, 196-point k-mesh for the optics, 113 bands, k·p interpolation between the k-points): 2.4 min on 4 vCPUs (Intel Xeon)."]}}